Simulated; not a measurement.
{"formula": "Ti6FeGa2", "space_group": "P-62m", "property": "a calculation that gave no result", "of": {"calculation": "the spins' linear response", "settings": {"transition": "Curie", "functional": "r2SCAN"}}, "method": {"name": "the spins' linear response, for the crystal as relaxed in r²SCAN", "program": "dft"}, "notes": ["The remaining notes are on the crystal's structure and ground state.", "r²SCAN puts the magnetic metals Cr, Fe and Co too low in energy beside many of their compounds, so one that has been made can seem unstable, most of all where that element is among its competing phases."], "caution": "The crystal's structure or ground state is in some doubt; see the notes after the results.", "structure": {"cell": {"a": 7.333, "c": 3.06}, "sites": [["Ti", "3f", 0.3919, 0, 0], ["Ti", "3g", 0.7486, 0, 0.5], ["Fe", "1a", 0, 0, 0], ["Ga", "2d", "1/3", "2/3", 0.5]], "relaxed_in": "r²SCAN", "starting_structure": "a calculated one from the Alexandria database"}, "ground_state": {"method": "r²SCAN", "program": "dft", "energy_above_hull_meV_per_atom": 44, "magnetic_order": "ferrimagnetic"}, "notes_on_the_results": {"notes": ["The calculation in r²SCAN gave no ordering temperature. The response couldn't be completed, as happens where a moment dies on the finer mesh or the state is unstable, so there are no values.", "The remaining notes are on the crystal's structure and ground state.", "DFT often gives a metal weak moments that the real one lacks, so this one's may not be real."]}, "run_times": {"this_calculation": ["r²SCAN single point (9 atoms, 144 k-points, spin-polarised, light settings): 19 s on 4 vCPUs (Intel Xeon).", "r²SCAN single point with exchange couplings, stopped by an error (9 atoms, 784 k-points, spin-polarised): 5.8 min on 16 vCPUs (AMD EPYC).", "Together these used 94 vCPU-minutes."]}}